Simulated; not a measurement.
{"formula": "Ba2GaGeN", "space_group": "P2_1/m", "property": "effective masses", "method": {"name": "HSE06 without spin–orbit coupling or phonons, as the bare bands' conductivity masses, averaged over each edge's carriers at 300 K", "program": "dft"}, "notes": ["Coordinates of k are in the reciprocal axes of the conventional cell."], "caution": "Some of these results are doubtful; see the notes after them.", "structure": {"cell": {"a": 7.246, "b": 4.183, "c": 9.266, "beta": 108.85}, "sites": [["Ba", "2e", 0.1887, 0.25, 0.3819], ["Ba", "2e", 0.2033, 0.25, 0.961], ["Ga", "2e", 0.5398, 0.25, 0.754], ["Ge", "2e", 0.6574, 0.25, 0.2969], ["N", "2e", 0.8146, 0.25, 0.828]], "relaxed_in": "r²SCAN+rVV10", "starting_structure": "a measured one from the Crystallography Open Database"}, "values": {"electron_mass_mₑ": 0.47, "electron_mass_in_the_lightest_direction_mₑ": 0.34, "electron_mass_in_the_heaviest_direction_mₑ": 1.0, "electron_density_of_states_mass_mₑ": 0.91, "effective_density_of_conduction_states_at_300_K_per_cm3": 2.2e+19, "hole_mass_mₑ": 0.24, "hole_mass_in_the_lightest_direction_mₑ": 0.089, "hole_mass_in_the_heaviest_direction_mₑ": 24, "hole_density_of_states_mass_mₑ": 1.1, "effective_density_of_valence_states_at_300_K_per_cm3": 2.8e+19}, "ground_state": {"method": "r²SCAN+rVV10", "program": "dft", "energy_above_hull_meV_per_atom": 0, "magnetic_order": "none"}, "notes_on_the_results": {"notes": ["Electrons at 300 K, from the DFT code's levels in HSE06, without spin–orbit coupling, which in r²SCAN hardly moves the levels near the edge. The sums are on a k-mesh of 11,520 points, which is filled where there are carriers. HSE06's levels were found at 148 distinct points, and give a gap of 0.37 eV. The electrons lie in two valleys near k = (0.5, 0.46, −0.5). Another minimum is 0.43 eV further from the gap, in two valleys near k = (0.06, 0, −0.01).", "Over all their valleys, the conductivity mass is 0.34 mₑ along b, 0.41 at 28° from the normal to the ab plane and 1.03 at 28° from a, with a harmonic mean of 0.47. The density-of-states mass is 0.91 mₑ, and so the complexity factor is 2.7, which is that mass over the conductivity mass's harmonic mean in all three directions, both unrounded, to the power 3/2. Somewhere among the calculated states within 0.1 eV of the edge, the band meets the next.", "The sums are corrected by the error that their k-mesh leaves in r²SCAN, which changes the mean mass by 6%.", "Holes at 300 K, from the DFT code's levels in HSE06, without spin–orbit coupling, which in r²SCAN hardly moves the levels near the edge. The sums are on a k-mesh of 3,456 points, which is filled where there are carriers. HSE06's levels were found at 56 distinct points, and give a gap of 0.38 eV. The holes lie in one valley at Γ. Another maximum is 0.38 eV further from the gap, in four valleys near k = (0.48, 0.39, −0.31).", "Over all their valleys, the conductivity mass is 0.089 mₑ along b, 0.96 at 3° from c and 23.5 at 3° from the normal to the bc plane, with a harmonic mean of 0.24. The density-of-states mass is 1.07 mₑ, and so the complexity factor is 9.3, which is that mass over the conductivity mass's harmonic mean in all three directions, both unrounded, to the power 3/2. Among the calculated states within 0.1 eV of the edge, the next band lies at least 0.44 eV lower at the same wavevector.", "The remaining notes are on the crystal's structure and ground state.", "In r²SCAN+rVV10, a gap as narrow as this crystal's is often half the real one, or less."], "on_the_method": {"known_error": "We have no test on so narrow a gap, and in our tests on 15 crystals without moments and with gaps over 1 eV, HSE06's electron masses were typically 10% from the measured ones, while holes' are less sure."}}, "run_times": {"this_property": ["HSE06 single point with band energies, 17 runs (10 atoms, 70 k-points): from 1.9 min (bands at 2 k-points) to 11 min (bands at 24 k-points) on 16 vCPUs, summing to 91 min.", "r²SCAN single point with band energies, 4 runs (10 atoms, 30 k-points): from 7 s to 13 s (both of those: bands at 91 k-points) on 16 vCPUs, summing to 36 s.", "r²SCAN single point with band energies, 18 runs (10 atoms, 30 k-points): from 4 s (bands at 1 k-point) to 10 s (bands at 68 k-points) on 4 vCPUs (AMD EPYC), summing to 1.7 min.", "r²SCAN+SOC single point with band energies, 4 runs (10 atoms, 30 k-points): from 36 s to 46 s (both of those: bands at 45 k-points) on 16 vCPUs (AMD EPYC), summing to 2.6 min.", "Together these used 25 vCPU-hours."]}}